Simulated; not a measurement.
{"series": "A film of polar (Pca2₁) HfO₂, at the polar bulk's lattice, between Pd(111) electrodes", "what_changes": "the film's orientation", "about": "These values are gathered from the members' own records, and the series may have further members that aren't given here. A pair of members is compared in the methods that have both. The methods disagree on it if two put it in opposite orders, each by more than any stated margin, and it's otherwise too close to tell if one is within that margin. Signs are counted likewise. A percentage is null where the mean size is within the margin. Agreement between methods doesn't show that they're right.", "quantities": [{"quantity": "the electron barrier at the top electrode, with the polarisation pointing towards it, with HSE06's band edges, in eV", "methods_and_checks": ["Each is a shorted, periodic stack at 0 K, relaxed in r²SCAN+rVV10 in VASP from one domain, with interfaces that the learned potential PET-MAD proposed. The other methods are single points on that structure. The electrodes are strained onto the film, by amounts and in cells that can differ between members. An alloy is one ordered arrangement. A stack with an electrode of pure Fe, Co or Ni has collinear spin, and any other has no spin, even if it's magnetic. A barrier is the distance from the Fermi level to the film's band edge, extrapolated to its outermost cations along the straight line of the electrostatic potential at its middle's atoms, whose slope is the field. In a polar (001) fluorite that line is fitted with a tail from each face, which falls to 31% a plane, so its field is the one that the middle would have without the faces' distortions. The values with HSE06's edges are r²SCAN+rVV10's, moved by HSE06's shift of the edge in the film's bulk, so for one bulk their changes are r²SCAN+rVV10's own. These ideal interfaces miss our marks against measured ones, which are rough, oxidised and full of defects. Our 52 barriers with HSE06's edges are a mean of 0.6 eV (28%) off, counting three that we couldn't calculate as wholly wrong, and their changes between electrodes 0.47 eV (94%), with 71% of signs right. In GaN the Fermi level always came out too near the valence band, by up to 1.2 eV. In our own tests, HSE06 in the whole stack differed from its edges alone by a mean of 0.15 eV, and by up to 0.7 (25%). An electrode twice as thick moved two stacks' barriers by up to 0.07 eV (3%), and Quantum ESPRESSO matched VASP's PBEsol barriers to a mean of 0.01 eV (under 1%). Faces of nearly the same energy can have very different barriers, and the search can miss a lower one. Between HfO₂, Hf₀.₅Zr₀.₅O₂ and ZrO₂ on one electrode, beyond the usual shift between those films, 30% of the barriers differed by over 0.25 eV (14% of their mean), and the worst by 2.5 eV, which can reverse the change on switching. So such a difference may come from the face that was found, and not from the film or electrode."], "members": [{"member": "(001), 8 cation planes thick", "note": "Its cell has 26 Å², with an electrode strained by up to 5%. It has doubts on a distorted electrode and spin.", "HSE06's edges on r²SCAN+rVV10's line-up": 3.85}, {"member": "(111), 6 cation planes thick", "note": "Its cell has 45 Å², with an electrode strained by up to 3%.", "HSE06's edges on r²SCAN+rVV10's line-up": 2.9}]}, {"quantity": "the electron barrier at the top electrode, with the polarisation pointing towards it, in eV", "methods_and_checks": ["Each is a shorted, periodic stack at 0 K, relaxed in r²SCAN+rVV10 in VASP from one domain, with interfaces that the learned potential PET-MAD proposed. The other methods are single points on that structure. The electrodes are strained onto the film, by amounts and in cells that can differ between members. An alloy is one ordered arrangement. A stack with an electrode of pure Fe, Co or Ni has collinear spin, and any other has no spin, even if it's magnetic. A barrier is the distance from the Fermi level to the film's band edge, extrapolated to its outermost cations along the straight line of the electrostatic potential at its middle's atoms, whose slope is the field. In a polar (001) fluorite that line is fitted with a tail from each face, which falls to 31% a plane, so its field is the one that the middle would have without the faces' distortions. These ideal interfaces miss our marks against measured ones, which are rough, oxidised and full of defects. Our 52 barriers with HSE06's edges are a mean of 0.6 eV (28%) off, counting three that we couldn't calculate as wholly wrong, and their changes between electrodes 0.47 eV (94%), with 71% of signs right. In GaN the Fermi level always came out too near the valence band, by up to 1.2 eV. In our own tests, HSE06 in the whole stack differed from its edges alone by a mean of 0.15 eV, and by up to 0.7 (25%). An electrode twice as thick moved two stacks' barriers by up to 0.07 eV (3%), and Quantum ESPRESSO matched VASP's PBEsol barriers to a mean of 0.01 eV (under 1%). Faces of nearly the same energy can have very different barriers, and the search can miss a lower one. Between HfO₂, Hf₀.₅Zr₀.₅O₂ and ZrO₂ on one electrode, beyond the usual shift between those films, 30% of the barriers differed by over 0.25 eV (14% of their mean), and the worst by 2.5 eV, which can reverse the change on switching. So such a difference may come from the face that was found, and not from the film or electrode."], "members": [{"member": "(001), 8 cation planes thick", "note": "Its cell has 26 Å², with an electrode strained by up to 5%. It has doubts on a distorted electrode and spin.", "r²SCAN+rVV10": 3.42, "PBEsol": 3.07, "LDA": 3.0, "RPBE": 3.21, "TASK": 4.04}, {"member": "(111), 6 cation planes thick", "note": "Its cell has 45 Å², with an electrode strained by up to 3%.", "r²SCAN+rVV10": 2.48, "PBEsol": 2.19, "LDA": 2.11, "RPBE": 2.31, "TASK": 3.03}], "agreement": {"margin": 0.05, "all methods": {"on_each_member's_sign": {"agree": 2, "disagree": 0}, "on_each_pair's_order": {"agree": 1, "disagree": 0}}, "PBEsol against r²SCAN+rVV10": {"on_each_member's_sign": {"agree": 2, "disagree": 0}, "on_each_pair's_order": {"agree": 1, "disagree": 0}, "mean_difference": -0.32, "mean_absolute_difference_as_percent_of_the_mean_size": 10.8, "mean_absolute_difference_in_changes_between_members_as_percent_of_their_mean_size": 6.4}, "LDA against r²SCAN+rVV10": {"on_each_member's_sign": {"agree": 2, "disagree": 0}, "on_each_pair's_order": {"agree": 1, "disagree": 0}, "mean_difference": -0.395, "mean_absolute_difference_as_percent_of_the_mean_size": 13.4, "mean_absolute_difference_in_changes_between_members_as_percent_of_their_mean_size": 5.3}, "RPBE against r²SCAN+rVV10": {"on_each_member's_sign": {"agree": 2, "disagree": 0}, "on_each_pair's_order": {"agree": 1, "disagree": 0}, "mean_difference": -0.19, "mean_absolute_difference_as_percent_of_the_mean_size": 6.4, "mean_absolute_difference_in_changes_between_members_as_percent_of_their_mean_size": 4.3}, "TASK against r²SCAN+rVV10": {"on_each_member's_sign": {"agree": 2, "disagree": 0}, "on_each_pair's_order": {"agree": 1, "disagree": 0}, "mean_difference": 0.585, "mean_absolute_difference_as_percent_of_the_mean_size": 19.8, "mean_absolute_difference_in_changes_between_members_as_percent_of_their_mean_size": 7.4}}}, {"quantity": "the electron barrier at the top electrode, with the polarisation pointing away from it, with HSE06's band edges, in eV", "methods_and_checks": ["Each is a shorted, periodic stack at 0 K, relaxed in r²SCAN+rVV10 in VASP from one domain, with interfaces that the learned potential PET-MAD proposed. The other methods are single points on that structure. The electrodes are strained onto the film, by amounts and in cells that can differ between members. An alloy is one ordered arrangement. A stack with an electrode of pure Fe, Co or Ni has collinear spin, and any other has no spin, even if it's magnetic. A barrier is the distance from the Fermi level to the film's band edge, extrapolated to its outermost cations along the straight line of the electrostatic potential at its middle's atoms, whose slope is the field. In a polar (001) fluorite that line is fitted with a tail from each face, which falls to 31% a plane, so its field is the one that the middle would have without the faces' distortions. The values with HSE06's edges are r²SCAN+rVV10's, moved by HSE06's shift of the edge in the film's bulk, so for one bulk their changes are r²SCAN+rVV10's own. These ideal interfaces miss our marks against measured ones, which are rough, oxidised and full of defects. Our 52 barriers with HSE06's edges are a mean of 0.6 eV (28%) off, counting three that we couldn't calculate as wholly wrong, and their changes between electrodes 0.47 eV (94%), with 71% of signs right. In GaN the Fermi level always came out too near the valence band, by up to 1.2 eV. In our own tests, HSE06 in the whole stack differed from its edges alone by a mean of 0.15 eV, and by up to 0.7 (25%). An electrode twice as thick moved two stacks' barriers by up to 0.07 eV (3%), and Quantum ESPRESSO matched VASP's PBEsol barriers to a mean of 0.01 eV (under 1%). Faces of nearly the same energy can have very different barriers, and the search can miss a lower one. Between HfO₂, Hf₀.₅Zr₀.₅O₂ and ZrO₂ on one electrode, beyond the usual shift between those films, 30% of the barriers differed by over 0.25 eV (14% of their mean), and the worst by 2.5 eV, which can reverse the change on switching. So such a difference may come from the face that was found, and not from the film or electrode."], "members": [{"member": "(001), 8 cation planes thick", "note": "Its cell has 26 Å², with an electrode strained by up to 5%. It has doubts on a distorted electrode and spin.", "HSE06's edges on r²SCAN+rVV10's line-up": 3.1}, {"member": "(111), 6 cation planes thick", "note": "Its cell has 45 Å², with an electrode strained by up to 3%.", "HSE06's edges on r²SCAN+rVV10's line-up": 3.07}]}, {"quantity": "the electron barrier at the top electrode, with the polarisation pointing away from it, in eV", "methods_and_checks": ["Each is a shorted, periodic stack at 0 K, relaxed in r²SCAN+rVV10 in VASP from one domain, with interfaces that the learned potential PET-MAD proposed. The other methods are single points on that structure. The electrodes are strained onto the film, by amounts and in cells that can differ between members. An alloy is one ordered arrangement. A stack with an electrode of pure Fe, Co or Ni has collinear spin, and any other has no spin, even if it's magnetic. A barrier is the distance from the Fermi level to the film's band edge, extrapolated to its outermost cations along the straight line of the electrostatic potential at its middle's atoms, whose slope is the field. In a polar (001) fluorite that line is fitted with a tail from each face, which falls to 31% a plane, so its field is the one that the middle would have without the faces' distortions. These ideal interfaces miss our marks against measured ones, which are rough, oxidised and full of defects. Our 52 barriers with HSE06's edges are a mean of 0.6 eV (28%) off, counting three that we couldn't calculate as wholly wrong, and their changes between electrodes 0.47 eV (94%), with 71% of signs right. In GaN the Fermi level always came out too near the valence band, by up to 1.2 eV. In our own tests, HSE06 in the whole stack differed from its edges alone by a mean of 0.15 eV, and by up to 0.7 (25%). An electrode twice as thick moved two stacks' barriers by up to 0.07 eV (3%), and Quantum ESPRESSO matched VASP's PBEsol barriers to a mean of 0.01 eV (under 1%). Faces of nearly the same energy can have very different barriers, and the search can miss a lower one. Between HfO₂, Hf₀.₅Zr₀.₅O₂ and ZrO₂ on one electrode, beyond the usual shift between those films, 30% of the barriers differed by over 0.25 eV (14% of their mean), and the worst by 2.5 eV, which can reverse the change on switching. So such a difference may come from the face that was found, and not from the film or electrode."], "members": [{"member": "(001), 8 cation planes thick", "note": "Its cell has 26 Å², with an electrode strained by up to 5%. It has doubts on a distorted electrode and spin.", "r²SCAN+rVV10": 2.68, "PBEsol": 2.36, "LDA": 2.3, "RPBE": 2.5, "TASK": 3.26}, {"member": "(111), 6 cation planes thick", "note": "Its cell has 45 Å², with an electrode strained by up to 3%.", "r²SCAN+rVV10": 2.65, "PBEsol": 2.35, "LDA": 2.28, "RPBE": 2.47, "TASK": 3.21}], "agreement": {"margin": 0.05, "all methods": {"on_each_member's_sign": {"agree": 2, "disagree": 0}, "on_each_pair's_order": {"agree": 0, "disagree": 0, "too_close_to_tell": 1}}, "PBEsol against r²SCAN+rVV10": {"on_each_member's_sign": {"agree": 2, "disagree": 0}, "on_each_pair's_order": {"agree": 0, "disagree": 0, "too_close_to_tell": 1}, "mean_difference": -0.31, "mean_absolute_difference_as_percent_of_the_mean_size": 11.6, "mean_absolute_difference_in_changes_between_members_as_percent_of_their_mean_size": null}, "LDA against r²SCAN+rVV10": {"on_each_member's_sign": {"agree": 2, "disagree": 0}, "on_each_pair's_order": {"agree": 0, "disagree": 0, "too_close_to_tell": 1}, "mean_difference": -0.375, "mean_absolute_difference_as_percent_of_the_mean_size": 14.1, "mean_absolute_difference_in_changes_between_members_as_percent_of_their_mean_size": null}, "RPBE against r²SCAN+rVV10": {"on_each_member's_sign": {"agree": 2, "disagree": 0}, "on_each_pair's_order": {"agree": 0, "disagree": 0, "too_close_to_tell": 1}, "mean_difference": -0.18, "mean_absolute_difference_as_percent_of_the_mean_size": 6.8, "mean_absolute_difference_in_changes_between_members_as_percent_of_their_mean_size": null}, "TASK against r²SCAN+rVV10": {"on_each_member's_sign": {"agree": 2, "disagree": 0}, "on_each_pair's_order": {"agree": 0, "disagree": 0, "too_close_to_tell": 1}, "mean_difference": 0.57, "mean_absolute_difference_as_percent_of_the_mean_size": 21.4, "mean_absolute_difference_in_changes_between_members_as_percent_of_their_mean_size": null}}}, {"quantity": "the upward polarisation in the film's middle, as a share of the bulk's at the same strain, after relaxing from the upward state", "methods_and_checks": ["Each is a shorted, periodic stack at 0 K, relaxed in r²SCAN+rVV10 in VASP from one domain, with interfaces that the learned potential PET-MAD proposed. The other methods are single points on that structure. The electrodes are strained onto the film, by amounts and in cells that can differ between members. An alloy is one ordered arrangement. A stack with an electrode of pure Fe, Co or Ni has collinear spin, and any other has no spin, even if it's magnetic. The barriers' changes on switching also miss our mark. Eight are a mean of 0.7 eV (130%) from measured ones, which is worse than guessing no change. SrRuO₃'s screening length on BaTiO₃ is 2.1 and 3.4 times two measured ones. An electrode twice as thick moved two stacks' changes by 0.05 eV (14 and 10%). Faces of nearly the same energy can have very different barriers, and the search can miss a lower one. Between HfO₂, Hf₀.₅Zr₀.₅O₂ and ZrO₂ on one electrode, beyond the usual shift between those films, 30% of the barriers differed by over 0.25 eV (14% of their mean), and the worst by 2.5 eV, which can reverse the change on switching. So such a difference may come from the face that was found, and not from the film or electrode."], "members": [{"member": "(001), 8 cation planes thick", "note": "Its cell has 26 Å², with an electrode strained by up to 5%. It has doubts on a distorted electrode and spin.", "r²SCAN+rVV10": 1.11}, {"member": "(111), 6 cation planes thick", "note": "Its cell has 45 Å², with an electrode strained by up to 3%.", "r²SCAN+rVV10": 0.94}]}, {"quantity": "the top electrode's electron barrier with the polarisation pointing away from it, less that with it pointing towards it, in eV", "methods_and_checks": ["Each is a shorted, periodic stack at 0 K, relaxed in r²SCAN+rVV10 in VASP from one domain, with interfaces that the learned potential PET-MAD proposed. The other methods are single points on that structure. The electrodes are strained onto the film, by amounts and in cells that can differ between members. An alloy is one ordered arrangement. A stack with an electrode of pure Fe, Co or Ni has collinear spin, and any other has no spin, even if it's magnetic. A barrier is the distance from the Fermi level to the film's band edge, extrapolated to its outermost cations along the straight line of the electrostatic potential at its middle's atoms, whose slope is the field. In a polar (001) fluorite that line is fitted with a tail from each face, which falls to 31% a plane, so its field is the one that the middle would have without the faces' distortions. A cubic electrode on a perovskite starts from one registry in both polarities, and otherwise each polarity has its own lowest interfaces. A change in their bonding can outweigh the imperfect screening, and reverse the sign. The barriers' changes on switching also miss our mark. Eight are a mean of 0.7 eV (130%) from measured ones, which is worse than guessing no change. SrRuO₃'s screening length on BaTiO₃ is 2.1 and 3.4 times two measured ones. An electrode twice as thick moved two stacks' changes by 0.05 eV (14 and 10%). Faces of nearly the same energy can have very different barriers, and the search can miss a lower one. Between HfO₂, Hf₀.₅Zr₀.₅O₂ and ZrO₂ on one electrode, beyond the usual shift between those films, 30% of the barriers differed by over 0.25 eV (14% of their mean), and the worst by 2.5 eV, which can reverse the change on switching. So such a difference may come from the face that was found, and not from the film or electrode."], "members": [{"member": "(001), 8 cation planes thick", "note": "Its cell has 26 Å², with an electrode strained by up to 5%. It has doubts on a distorted electrode and spin.", "r²SCAN+rVV10": -0.75, "PBEsol": -0.71, "LDA": -0.7, "RPBE": -0.7, "TASK": -0.78}, {"member": "(111), 6 cation planes thick", "note": "Its cell has 45 Å², with an electrode strained by up to 3%.", "r²SCAN+rVV10": 0.17, "PBEsol": 0.16, "LDA": 0.17, "RPBE": 0.16, "TASK": 0.18}], "agreement": {"margin": 0.05, "all methods": {"on_each_member's_sign": {"agree": 2, "disagree": 0}, "on_each_pair's_order": {"agree": 1, "disagree": 0}}, "PBEsol against r²SCAN+rVV10": {"on_each_member's_sign": {"agree": 2, "disagree": 0}, "on_each_pair's_order": {"agree": 1, "disagree": 0}, "mean_difference": 0.015, "mean_absolute_difference_as_percent_of_the_mean_size": 5.4, "mean_absolute_difference_in_changes_between_members_as_percent_of_their_mean_size": 5.4}, "LDA against r²SCAN+rVV10": {"on_each_member's_sign": {"agree": 2, "disagree": 0}, "on_each_pair's_order": {"agree": 1, "disagree": 0}, "mean_difference": 0.025, "mean_absolute_difference_as_percent_of_the_mean_size": 5.4, "mean_absolute_difference_in_changes_between_members_as_percent_of_their_mean_size": 5.4}, "RPBE against r²SCAN+rVV10": {"on_each_member's_sign": {"agree": 2, "disagree": 0}, "on_each_pair's_order": {"agree": 1, "disagree": 0}, "mean_difference": 0.02, "mean_absolute_difference_as_percent_of_the_mean_size": 6.5, "mean_absolute_difference_in_changes_between_members_as_percent_of_their_mean_size": 6.5}, "TASK against r²SCAN+rVV10": {"on_each_member's_sign": {"agree": 2, "disagree": 0}, "on_each_pair's_order": {"agree": 1, "disagree": 0}, "mean_difference": -0.01, "mean_absolute_difference_as_percent_of_the_mean_size": 4.3, "mean_absolute_difference_in_changes_between_members_as_percent_of_their_mean_size": 4.3}}}, {"quantity": "the top electrode's effective screening length, in Å", "methods_and_checks": ["Each is a shorted, periodic stack at 0 K, relaxed in r²SCAN+rVV10 in VASP from one domain, with interfaces that the learned potential PET-MAD proposed. The other methods are single points on that structure. The electrodes are strained onto the film, by amounts and in cells that can differ between members. An alloy is one ordered arrangement. A stack with an electrode of pure Fe, Co or Ni has collinear spin, and any other has no spin, even if it's magnetic. A barrier is the distance from the Fermi level to the film's band edge, extrapolated to its outermost cations along the straight line of the electrostatic potential at its middle's atoms, whose slope is the field. In a polar (001) fluorite that line is fitted with a tail from each face, which falls to 31% a plane, so its field is the one that the middle would have without the faces' distortions. The effective screening length is ε₀ times the barrier's change on switching, over the displacement field's. A cubic electrode on a perovskite starts from one registry in both polarities, and otherwise each polarity has its own lowest interfaces. A change in their bonding can outweigh the imperfect screening, and reverse the sign. The barriers' changes on switching also miss our mark. Eight are a mean of 0.7 eV (130%) from measured ones, which is worse than guessing no change. SrRuO₃'s screening length on BaTiO₃ is 2.1 and 3.4 times two measured ones. An electrode twice as thick moved two stacks' changes by 0.05 eV (14 and 10%). Faces of nearly the same energy can have very different barriers, and the search can miss a lower one. Between HfO₂, Hf₀.₅Zr₀.₅O₂ and ZrO₂ on one electrode, beyond the usual shift between those films, 30% of the barriers differed by over 0.25 eV (14% of their mean), and the worst by 2.5 eV, which can reverse the change on switching. So such a difference may come from the face that was found, and not from the film or electrode."], "members": [{"member": "(001), 8 cation planes thick", "note": "Its cell has 26 Å², with an electrode strained by up to 5%. It has doubts on a distorted electrode and spin.", "r²SCAN+rVV10": -0.053}, {"member": "(111), 6 cation planes thick", "note": "Its cell has 45 Å², with an electrode strained by up to 3%.", "r²SCAN+rVV10": 0.025}]}, {"quantity": "the field along the polarisation, in MV/cm", "methods_and_checks": ["Each is a shorted, periodic stack at 0 K, relaxed in r²SCAN+rVV10 in VASP from one domain, with interfaces that the learned potential PET-MAD proposed. The other methods are single points on that structure. The electrodes are strained onto the film, by amounts and in cells that can differ between members. An alloy is one ordered arrangement. A stack with an electrode of pure Fe, Co or Ni has collinear spin, and any other has no spin, even if it's magnetic. A barrier is the distance from the Fermi level to the film's band edge, extrapolated to its outermost cations along the straight line of the electrostatic potential at its middle's atoms, whose slope is the field. In a polar (001) fluorite that line is fitted with a tail from each face, which falls to 31% a plane, so its field is the one that the middle would have without the faces' distortions. A cubic electrode on a perovskite starts from one registry in both polarities, and otherwise each polarity has its own lowest interfaces. A change in their bonding can outweigh the imperfect screening, and reverse the sign. The barriers' changes on switching also miss our mark. Eight are a mean of 0.7 eV (130%) from measured ones, which is worse than guessing no change. SrRuO₃'s screening length on BaTiO₃ is 2.1 and 3.4 times two measured ones. An electrode twice as thick moved two stacks' changes by 0.05 eV (14 and 10%). Faces of nearly the same energy can have very different barriers, and the search can miss a lower one. Between HfO₂, Hf₀.₅Zr₀.₅O₂ and ZrO₂ on one electrode, beyond the usual shift between those films, 30% of the barriers differed by over 0.25 eV (14% of their mean), and the worst by 2.5 eV, which can reverse the change on switching. So such a difference may come from the face that was found, and not from the film or electrode."], "members": [{"member": "(001), 8 cation planes thick", "note": "Its cell has 26 Å², with an electrode strained by up to 5%. It has doubts on a distorted electrode and spin.", "r²SCAN+rVV10": 4.3, "PBEsol": 4.06, "LDA": 3.99, "RPBE": 4.05, "TASK": 4.48}, {"member": "(111), 6 cation planes thick", "note": "Its cell has 45 Å², with an electrode strained by up to 3%.", "r²SCAN+rVV10": -1.15, "PBEsol": -1.1, "LDA": -1.13, "RPBE": -1.11, "TASK": -1.23}], "agreement": {"margin": 0.3, "all methods": {"on_each_member's_sign": {"agree": 2, "disagree": 0}, "on_each_pair's_order": {"agree": 1, "disagree": 0}}, "PBEsol against r²SCAN+rVV10": {"on_each_member's_sign": {"agree": 2, "disagree": 0}, "on_each_pair's_order": {"agree": 1, "disagree": 0}, "mean_difference": -0.095, "mean_absolute_difference_as_percent_of_the_mean_size": 5.3, "mean_absolute_difference_in_changes_between_members_as_percent_of_their_mean_size": 5.3}, "LDA against r²SCAN+rVV10": {"on_each_member's_sign": {"agree": 2, "disagree": 0}, "on_each_pair's_order": {"agree": 1, "disagree": 0}, "mean_difference": -0.145, "mean_absolute_difference_as_percent_of_the_mean_size": 6.1, "mean_absolute_difference_in_changes_between_members_as_percent_of_their_mean_size": 6.1}, "RPBE against r²SCAN+rVV10": {"on_each_member's_sign": {"agree": 2, "disagree": 0}, "on_each_pair's_order": {"agree": 1, "disagree": 0}, "mean_difference": -0.105, "mean_absolute_difference_as_percent_of_the_mean_size": 5.3, "mean_absolute_difference_in_changes_between_members_as_percent_of_their_mean_size": 5.3}, "TASK against r²SCAN+rVV10": {"on_each_member's_sign": {"agree": 2, "disagree": 0}, "on_each_pair's_order": {"agree": 1, "disagree": 0}, "mean_difference": 0.05, "mean_absolute_difference_as_percent_of_the_mean_size": 4.8, "mean_absolute_difference_in_changes_between_members_as_percent_of_their_mean_size": 4.8}}}]}